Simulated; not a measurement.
{"formula": "Y5Tl3", "space_group": "P6_3/mcm", "property": "optical response and colour of a metal", "method": {"name": "r²SCAN", "program": "dft", "known_error": "In our tests on 21 metals, its reflectance near 633 nm missed the measured one by 4 percentage points in the median, but by 19 to 28 in copper, TiN and AuAl₂, and in an earlier test by 38 in VN."}, "notes": ["The spectrum is that of independent particles, without local fields or spin–orbit coupling. The free electrons' damping isn't calculated, but taken as 0.1 eV. The transitions between bands are smeared by 0.1 eV, and their lifetimes, which would smooth peaks and dips, are left out.", "A reflectance is a flat surface's at normal incidence, and the colour is that of its mirror reflection in daylight. They and ε are means over polarisations. The film is free-standing and has that mean ε, and the sunlight is AM1.5G. The sphere is far smaller than the wavelength, and a value for a range is a mean over photon energy.", "The lowest plasmon is taken as the first energy at which ε₁ rises through zero with an ε₂ under 2, or under 5 if that zero is sharp. The strongest peak of energy loss can lie far higher. Over 8 eV ε₁ often grazes zero, so the plasmon can be many eV wide, and another zero could have counted. Its energy hasn't been tested against measurement."], "caution": "The crystal's structure or ground state is in some doubt; see the notes after the results.", "structure": {"cell": {"a": 9.002, "c": 6.68}, "sites": [["Y", "4d", "1/3", "2/3", 0], ["Y", "6g", 0.2385, 0, 0.25], ["Tl", "6g", 0.5985, 0, 0.25]], "relaxed_in": "r²SCAN", "starting_structure": "a calculated one from the Materials Project"}, "values": {"unscreened_plasma_energy_of_free_electrons_eV": 1.66, "least_unscreened_plasma_energy_over_polarisations_eV": 1.58, "polarisation_of_plasmon_and_onset": "along c", "lowest_plasmon_eV": 11.28, "interband_onset_eV": null, "reflectance_percent": {"450 nm": 42, "550 nm": 49, "633 nm": 54, "650 nm": 52}, "permittivity_at_633_nm": {"ε1": -0.03, "ε2": 19}, "interband_ε2": {"0.5 eV": 39, "0.75 eV": 33, "1 eV": 21, "1.25 eV": 22, "1.5 eV": 25, "2 eV": 19, "3 eV": 7.7, "5 eV": 9.7}, "plasmonic_quality_−ε1/ε2_at_633_nm": 0.0, "colour_CIELAB": {"L*": 76, "a*": 4, "b*": 9, "C*": 10}, "sunlight_absorbed_by_an_opaque_piece_percent": 49, "daylight_through_a_10_nm_film_percent": 33, "width_of_hyperbolic_range_eV": 0.0, "absorption_of_a_small_sphere_in_water_um2_per_um3": {"400 to 700 nm": 22, "700 to 1350 nm": 5.7}, "mean_interband_ε2_from_800_to_2500_nm": 26}, "ground_state": {"method": "r²SCAN", "program": "dft", "energy_above_hull_meV_per_atom": 10, "magnetic_order": "none", "kind_of_order_is_decided_in_this_method": false}, "notes_on_the_results": {"notes": ["The DFT code found the electrons' ground state again for the spectrum, with its own PAW datasets, at the structure that an earlier build had relaxed. The spectrum's ε₁ includes, at each photon energy, the part from the empty bands above those that are summed, and from the atoms' cores where their datasets allow that.", "The free electrons' plasma energy is 1.66 eV (1.6 across c and 1.8 along c). The plasmon is given for light polarised along c, where the crystal conducts best. That polarisation's ε₁ first rises through zero at 0.27 eV, but with an ε₂ of 87 that is too damped to count as a plasmon. The lowest zero that is sharp, or has little loss, is the plasmon at 11.28 eV.", "Up to 8 eV, the mean ε₂ of the transitions between bands has a local peak of 11 at 4.6 eV. For light polarised along c, the ε₂ of the transitions between bands is already over 1 at 0.3 eV, the lowest energy that is looked at, so no onset is given. A clear window, in which it stays under 1 just above the plasmon, is looked for only where the plasmon lies under 5 eV.", "At 633 nm, by axis, ε is 3.1 + 20i across c and −6.2 + 19i along c. Depending on the polarisation, it reflects 51% across c and 60% along c, a contrast of 9 points.", "Between 0.5 and 5 eV, a small sphere of it in water absorbs with its most prominent peak at 3.74 eV, where its cross-section for each volume is 40 μm² per μm³ and ε is 0.08 + 6.8i for the polarisation that absorbs most. By 5 eV that cross-section has risen further, to 55. The sphere's plasmon needs ε₁ near −3.5 and a small ε₂.", "From 1.59 eV to 2.03 eV, ε₁ is negative for one polarisation and positive for another, and that is the widest of several such stretches. But to count as hyperbolic it has to be larger in size than ε₂ in both, and no such range is 0.05 eV wide. Within that stretch it comes nearest at 1.90 eV, where ε is 4.4 + 18i across c and −4.8 + 20i along c.", "ε₁ only grazes zero at the plasmon of 11.28 eV, so a small change in ε₁ would remove that crossing. At energies just above the plasmon it stays under 0.02, and it turns negative again at 11.37 eV. Its widest positive stretch after that is from 12.13 eV to the spectrum's end, at 23.09 eV.", "The remaining notes are on the crystal's structure and ground state.", "Learned potentials relaxed some other structures of this formula and put them higher, and DFT didn't calculate them, so one may still be lower."]}, "run_times": {"this_property": ["r²SCAN single point with independent-particle optics (16 atoms, 175 k-points, 178 empty bands, k·p interpolation between the k-points): 1.9 min on 16 vCPUs (Intel Xeon)."]}}